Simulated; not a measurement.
{"material": "amorphous SiO₂/largely crystalline HfO₂ with an oxide layer of 75% Ba and 25% Nb", "family": "dipole layers between amorphous silica and largely crystalline hafnia", "design": {"dopant": "Nb", "codopant": "Ba", "share": 75}, "added_cations_1e14_per_cm2": {"Ba": 5.44, "Nb": 1.81}, "method": "Learned potentials made this structure. NEP89 quenched the two films, and PET-MAD relaxed them, and then, with every mass set to 25 u, melted the middle of the stack at 5000 K, held it at 3200 K for 4.5 ps, cooled it to 1400 K in 9 ps and then to 100 K, and relaxed it. r²SCAN at 500 eV (PAW, Γ point, dipole correction) then relaxed it for up to 12 steps, towards 0.12 eV/Å. Atoms tagged 0 stayed where the potentials put them, and those tagged 2 moved as one body. The undoped stacks' and crystalline oxides' values were calculated beforehand in the DFT code, with the same PAW files. A threshold shift is the vacuum step of a blank, which is the same stack with a layer of HfO₂, less this stack's.", "check_against_measurements": "This method missed its check: for six elements, differences between mean shifts were 0.32 V off, where 0.25 was allowed and predicting no change gives 0.44. That supports a large change's direction, and not its size. The other quantities are unchecked. No measured shift was compared for Ba. No measured shift was compared for Nb.", "limits": "There is no silicon channel, gate metal or fixed charge, and the layer was put at the interface by hand. The potentials have no explicit long-range electrostatics. PET-MAD's energies favour large dipoles more than r²SCAN's do, so it probably exaggerates differences between layers. The slab's free faces can set its gap. The melt's height is fixed by an assumed volume for each oxide, which the added thickness mostly repeats.", "note": "This is one small glass. Its step scatters from glass to glass by 0.6 to 1.2 V, depending on the layer, so only the mean of many is a prediction. A state's shares are as the DFT code divides it among the atoms, and another division would give other shares.", "zero_of_the_shifts": "The blank only adds HfO₂ to HfO₂, which should shift nothing, yet its vacuum step lies 0.26 ± 0.05 V from that of the stack with no layer, for an unknown cause. So the zero of these shifts is unsure by about that much, and those from the blank were mostly more negative than the measured ones.", "threshold_shift_of_all_cells_V": {"mean": -1.18, "standard_error": 0.075, "cells": 127, "mean_from_the_stack_with_no_layer": -0.92}, "r2SCAN": {"vacuum_step_hafnia_less_silica_eV": -0.067, "slab_gap_eV": 3.471, "highest_filled_state_shares": {"O": 0.96, "Si": 0.0, "Hf": 0.04, "Nb": 0.0, "Ba": 0.0}, "lowest_empty_state_shares": {"O": 0.34, "Si": 0.0, "Hf": 0.07, "Nb": 0.57, "Ba": 0.03}, "threshold_shift_V": -1.518, "largest_force_left_eV_per_angstrom": 0.167, "dopants": {"Ba": {"effective_coordination_number": 5.41, "oxygen_bond_angstrom": 2.678, "share_of_its_oxygens_on_Si": 0.24, "share_of_its_oxygens_on_Hf": 0.68}, "Nb": {"effective_coordination_number": 4.46, "oxygen_bond_angstrom": 1.9, "share_of_its_oxygens_on_Si": 0.3, "share_of_its_oxygens_on_Hf": 0.5}}, "Si_O_Si_bridges": 45, "oxygens_on_one_Si": 6, "O_O_bonds": 0}, "structure_from_the_learned_potentials": {"cell_angstrom": [10.5, 10.5, 30.0], "elements": "O O Si O O O O Si O O O Si O O O Si O Si Si O O O O O O O Si O Si Si O O O Si O O Si O Si O Si O O O O Si O O Si O Si O O O O Si O O Si O O Si Si O O Si Si O Si Si O O O Hf O Hf O Hf Hf Hf Hf Hf O O O O O Hf O O O O O O O Hf O Hf O Hf O Hf O O Hf O Hf O Hf O O O Hf O O O O Hf O O O O O Hf O Hf Hf O O O Hf O Hf O O O O Hf O Hf O O O O Nb O O O O O Nb O Ba Ba O Ba O O Ba O Ba Ba O", "tags": "0111011001111001111101001101100101010000011001100000110001111011000011011112221212222212111212112221222111221211112221221212112112111111222221211111111111111111111", "positions_angstrom": [[8.967, 6.445, 8.423], [7.825, 8.907, 12.929], [2.409, 2.812, 11.848], [5.024, 6.689, 10.053], [9.405, 0.626, 8.309], [8.86, 6.645, 12.547], [9.269, 4.908, 10.577], [9.169, 3.607, 6.554], [5.308, 5.463, 5.595], [8.788, 4.064, 13.135], [4.327, 4.68, 14.978], [7.633, 7.556, 12.07], [4.088, 8.107, 11.991], [7.286, 8.563, 8.187], [1.901, 3.538, 7.836], [2.726, 8.702, 11.339], [8.303, 0.305, 10.688], [2.053, 4.362, 9.207], [9.542, 10.404, 9.735], [2.878, 9.332, 9.881], [4.008, 9.13, 7.676], [3.644, 4.692, 9.355], [6.119, 5.39, 8.028], [0.86, 5.498, 9.096], [2.315, 9.952, 12.293], [10.282, 10.23, 12.994], [3.455, 10.267, 8.671], [7.623, 1.439, 13.081], [1.228, 6.777, 12.996], [6.698, 5.622, 6.476], [3.082, 10.198, 5.514], [0.45, 0.252, 10.468], [2.336, 0.606, 7.847], [7.178, 1.0, 11.643], [7.866, 4.524, 6.129], [1.27, 1.783, 12.396], [9.377, 0.523, 6.682], [7.292, 7.122, 6.12], [1.704, 3.716, 6.233], [3.676, 7.601, 5.38], [1.979, 0.696, 6.252], [1.635, 7.524, 11.582], [6.25, 6.863, 12.501], [3.804, 6.419, 7.56], [4.608, 0.813, 9.194], [3.48, 4.998, 13.69], [6.395, 2.209, 10.728], [8.884, 2.026, 6.23], [8.414, 7.812, 9.097], [9.402, 3.874, 8.139], [4.685, 5.792, 8.751], [0.396, 0.261, 6.105], [1.757, 3.513, 10.553], [2.648, 3.689, 13.172], [2.661, 4.949, 5.67], [9.754, 5.168, 9.044], [0.123, 4.007, 5.872], [0.495, 5.399, 12.578], [0.9, 0.243, 12.02], [4.253, 5.387, 12.279], [7.624, 7.603, 10.481], [7.172, 8.71, 6.553], [9.424, 5.142, 12.187], [3.752, 2.014, 11.421], [8.358, 9.813, 6.184], [4.127, 9.036, 6.059], [3.829, 6.07, 5.977], [2.122, 2.226, 5.676], [4.89, 6.722, 11.66], [5.019, 1.328, 10.682], [5.762, 9.239, 5.887], [9.637, 8.808, 9.426], [9.274, 4.393, 18.873], [7.597, 3.406, 18.223], [1.967, 1.851, 18.61], [3.851, 9.488, 23.085], [0.35, 5.607, 24.565], [2.098, 1.652, 24.188], [3.791, 8.546, 18.727], [7.347, 4.244, 23.095], [5.795, 5.622, 20.434], [2.1, 6.904, 24.193], [9.089, 5.655, 22.614], [7.351, 8.052, 24.62], [9.087, 0.404, 22.602], [0.349, 8.05, 24.616], [3.792, 1.87, 20.671], [0.349, 4.241, 23.09], [7.291, 10.368, 20.919], [7.872, 4.46, 16.56], [4.962, 1.418, 15.849], [5.602, 8.374, 22.804], [3.812, 4.9, 20.818], [2.098, 5.654, 22.61], [0.279, 6.943, 20.78], [0.347, 8.363, 19.283], [7.346, 2.799, 24.618], [7.348, 9.49, 23.085], [9.096, 3.128, 22.802], [9.051, 5.834, 20.399], [9.098, 8.374, 22.801], [0.348, 9.489, 23.087], [7.343, 0.357, 24.56], [0.389, 4.359, 20.939], [8.941, 0.203, 17.29], [0.356, 9.663, 20.952], [9.095, 1.654, 24.188], [5.597, 3.128, 22.804], [2.25, 0.671, 20.52], [5.6, 5.656, 22.612], [3.808, 9.727, 20.96], [4.945, 10.238, 18.827], [0.318, 3.076, 19.309], [2.071, 9.86, 18.875], [3.85, 0.354, 24.558], [2.1, 3.125, 22.799], [0.349, 2.798, 24.611], [9.192, 0.461, 20.551], [5.596, 0.405, 22.6], [3.849, 8.049, 24.616], [7.41, 6.878, 20.27], [2.099, 8.375, 22.801], [9.562, 7.003, 18.553], [5.6, 6.903, 24.198], [7.638, 1.797, 16.824], [5.931, 0.68, 17.322], [5.597, 1.65, 24.188], [0.296, 9.473, 17.145], [4.941, 7.119, 19.364], [0.341, 0.357, 24.558], [5.405, 0.706, 20.512], [9.109, 10.291, 15.278], [1.961, 5.688, 20.389], [9.204, 9.684, 19.034], [2.145, 7.272, 19.066], [0.453, 1.699, 20.752], [7.346, 5.608, 24.576], [9.098, 6.905, 24.197], [3.846, 2.797, 24.618], [3.849, 4.241, 23.092], [2.096, 0.402, 22.605], [8.976, 1.843, 19.071], [3.849, 5.607, 24.567], [7.214, 9.709, 17.081], [9.276, 8.797, 14.228], [2.487, 6.286, 13.909], [6.048, 4.685, 18.638], [0.454, 7.771, 13.999], [6.086, 1.979, 18.928], [2.308, 0.558, 15.652], [1.469, 0.466, 17.218], [8.639, 7.582, 15.405], [9.883, 2.057, 14.273], [10.145, 5.74, 16.519], [4.264, 8.624, 16.851], [6.543, 3.383, 14.534], [5.697, 0.138, 11.625], [7.435, 4.39, 20.974], [4.219, 9.771, 14.513], [0.003, 1.654, 16.928], [3.847, 3.639, 17.73], [6.885, 7.182, 17.483], [1.63, 4.553, 18.708]]}, "structure_after_r2SCAN": {"cell_angstrom": [10.5, 10.5, 30.0], "elements": "O O Si O O O O Si O O O Si O O O Si O Si Si O O O O O O O Si O Si Si O O O Si O O Si O Si O Si O O O O Si O O Si O Si O O O O Si O O Si O O Si Si O O Si Si O Si Si O O O Hf O Hf O Hf Hf Hf Hf Hf O O O O O Hf O O O O O O O Hf O Hf O Hf O Hf O O Hf O Hf O Hf O O O Hf O O O O Hf O O O O O Hf O Hf Hf O O O Hf O Hf O O O O Hf O Hf O O O O Nb O O O O O Nb O Ba Ba O Ba O O Ba O Ba Ba O", "tags": "0111011001111001111101001101100101010000011001100000110001111011000011011112221212222212111212112221222111221211112221221212112112111111222221211111111111111111111", "positions_angstrom": [[8.967, 6.445, 8.423], [7.747, 8.906, 12.892], [2.451, 2.837, 11.846], [5.008, 6.736, 10.01], [9.405, 0.626, 8.309], [8.905, 6.73, 12.498], [9.266, 4.924, 10.572], [9.169, 3.607, 6.554], [5.308, 5.463, 5.595], [8.802, 4.156, 13.13], [4.509, 4.83, 14.821], [7.602, 7.55, 12.042], [4.176, 8.166, 11.981], [7.286, 8.563, 8.187], [1.901, 3.538, 7.836], [2.793, 8.728, 11.355], [8.332, 0.32, 10.685], [2.056, 4.366, 9.209], [9.562, 10.408, 9.734], [2.894, 9.332, 9.878], [4.008, 9.13, 7.676], [3.651, 4.687, 9.338], [6.119, 5.39, 8.028], [0.86, 5.498, 9.096], [2.362, 9.992, 12.273], [10.294, 10.204, 12.871], [3.455, 10.267, 8.671], [7.653, 1.518, 13.047], [1.264, 6.802, 13.002], [6.698, 5.622, 6.476], [3.082, 10.198, 5.514], [0.496, 0.279, 10.403], [2.336, 0.606, 7.847], [7.207, 1.048, 11.623], [7.866, 4.524, 6.129], [1.318, 1.786, 12.36], [9.377, 0.523, 6.682], [7.292, 7.122, 6.12], [1.704, 3.716, 6.233], [3.676, 7.601, 5.38], [1.979, 0.696, 6.252], [1.71, 7.552, 11.602], [6.271, 6.742, 12.444], [3.804, 6.419, 7.56], [4.608, 0.813, 9.194], [3.52, 5.042, 13.631], [6.437, 2.226, 10.659], [8.884, 2.026, 6.23], [8.414, 7.812, 9.097], [9.402, 3.874, 8.139], [4.685, 5.792, 8.751], [0.396, 0.261, 6.105], [1.77, 3.527, 10.558], [2.687, 3.694, 13.187], [2.661, 4.949, 5.67], [9.754, 5.168, 9.044], [0.123, 4.007, 5.872], [0.525, 5.447, 12.521], [0.941, 0.255, 11.959], [4.128, 5.443, 12.146], [7.594, 7.6, 10.454], [7.172, 8.71, 6.553], [9.451, 5.206, 12.171], [3.799, 2.06, 11.404], [8.358, 9.813, 6.184], [4.127, 9.036, 6.059], [3.829, 6.07, 5.977], [2.122, 2.226, 5.676], [4.891, 6.742, 11.621], [5.056, 1.358, 10.659], [5.762, 9.239, 5.887], [9.637, 8.806, 9.438], [9.258, 4.951, 18.944], [7.642, 3.767, 18.32], [1.72, 2.295, 18.643], [3.873, 10.082, 23.171], [0.372, 6.201, 24.651], [2.12, 2.245, 24.274], [3.801, 8.932, 18.666], [7.369, 4.838, 23.181], [5.825, 6.135, 20.527], [2.122, 7.498, 24.279], [9.112, 6.248, 22.699], [7.374, 8.646, 24.706], [9.109, 0.997, 22.688], [0.371, 8.644, 24.702], [3.798, 2.33, 20.496], [0.371, 4.835, 23.176], [7.33, 10.849, 20.994], [7.923, 4.692, 16.614], [5.129, 1.581, 15.83], [5.624, 8.968, 22.89], [3.821, 5.388, 20.903], [2.12, 6.247, 22.696], [0.278, 7.497, 20.851], [0.362, 8.865, 19.344], [7.369, 3.393, 24.703], [7.371, 10.084, 23.171], [9.118, 3.722, 22.887], [9.032, 6.401, 20.465], [9.12, 8.968, 22.887], [0.37, 10.083, 23.172], [7.366, 0.951, 24.645], [0.379, 4.96, 21.065], [8.976, 0.268, 17.105], [0.404, 10.214, 21.003], [9.117, 2.247, 24.273], [5.619, 3.721, 22.89], [2.21, 1.145, 20.581], [5.622, 6.25, 22.697], [3.818, 10.277, 21.063], [5.098, 10.484, 18.897], [0.279, 3.627, 19.534], [2.152, 10.34, 18.913], [3.873, 0.948, 24.644], [2.123, 3.718, 22.884], [0.371, 3.391, 24.696], [9.218, 0.996, 20.624], [5.618, 0.998, 22.686], [3.872, 8.642, 24.701], [7.372, 7.422, 20.297], [2.121, 8.968, 22.887], [9.542, 7.546, 18.619], [5.623, 7.497, 24.284], [7.771, 1.958, 16.995], [6.042, 0.937, 17.368], [5.619, 2.244, 24.274], [0.41, 9.724, 17.164], [4.894, 7.477, 19.324], [0.363, 0.95, 24.644], [5.417, 1.087, 20.556], [9.162, 10.334, 15.13], [1.969, 6.24, 20.491], [9.306, 10.29, 19.035], [2.13, 7.761, 19.123], [0.488, 2.249, 20.951], [7.368, 6.201, 24.661], [9.12, 7.498, 24.283], [3.868, 3.39, 24.703], [3.871, 4.834, 23.178], [2.118, 0.995, 22.691], [8.993, 2.518, 19.365], [3.871, 6.2, 24.653], [7.205, 9.875, 16.999], [9.273, 8.809, 14.119], [2.487, 6.277, 13.93], [6.136, 5.079, 18.781], [0.471, 7.793, 13.99], [6.104, 2.331, 18.949], [2.364, 0.972, 15.732], [1.443, 0.852, 17.25], [8.642, 7.682, 15.373], [9.944, 2.138, 14.178], [10.249, 6.095, 16.708], [4.23, 8.894, 16.804], [6.645, 3.517, 14.608], [5.726, 0.19, 11.624], [7.473, 4.97, 21.086], [4.212, 10.091, 14.547], [-0.109, 1.815, 16.783], [3.884, 3.892, 18.312], [6.785, 7.36, 17.394], [1.635, 5.054, 18.86]]}, "run_times": ["melt and quench of 2 cells with the learned potential PET-MAD, 64 runs (163 atoms): 2,901 to 10,385 s each on 4 vCPUs (AMD EPYC, Intel Xeon).", "r²SCAN relaxation, 127 runs (163 atoms): 127 to 1,508 s each on 16 vCPUs (AMD EPYC, Intel Xeon).", "HSE06 single point, 4 runs (163 atoms): 476 to 915 s each on 16 vCPUs (AMD EPYC, Intel Xeon)."]}